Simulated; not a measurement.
{"formula": "MoO3", "space_group": "Pnma", "property": "relaxed structure and ground state", "method": {"name": "revPBE", "program": "dft", "in_general": "The crystal is relaxed with density functional theory in a plane-wave PAW code, using revPBE, a GGA functional, with spin. DFT starts from a learned potential's guess (PET-MAD or PET-OMat) where that lies near the starting structure, and from the starting structure too where the guess goes far. A few collinear magnetic orders are tried wherever a moment survives, and the relaxation keeps the starting symmetry unless such an order lowers it. All this is at 0 K, for perfectly ordered crystals, without zero-point energy, spin–orbit coupling, a Hubbard U or long-range dispersion forces."}, "caution": "Some of these results are doubtful; see the notes after them.", "structure": {"cell": {"a": 18.856, "b": 3.671, "c": 4.008}, "sites": [["Mo", "4c", 0.0827, 0.25, 0.0762], ["O", "4c", 0.0717, 0.25, 0.5101], ["O", "4c", 0.1714, 0.25, 0.0327], ["O", "4c", 0.4476, 0.25, 0.4959]], "relaxed_in": "revPBE", "starting_structure": "a measured one from the Crystallography Open Database", "before_relaxation": {"space_group": "Pnma", "cell": {"a": 13.86, "b": 3.697, "c": 3.962}, "sites": [["Mo", "4c", 0.1013, 0.25, 0.085], ["O", "4c", 0.0881, 0.25, 0.5211], ["O", "4c", 0.2212, 0.25, 0.0348], ["O", "4c", 0.4361, 0.25, 0.5019]]}}, "values": {"volume_Å3_per_atom": 17.34, "density_g_per_cm3": 3.45, "formation_energy_eV_per_atom": -1.805, "band_gap_eV": 2.22, "least_direct_gap_eV": 3.01, "magnetic_order": "none"}, "measured": ["Measured at an unlisted temperature: a = 13.860 Å, b = 3.697 Å and c = 3.962 Å (Sitepu, Powder Diffraction, 2009; COD 9014987). The relaxed volume is 36.7% larger. In the measured cell, the relaxed fractional coordinates put every atom within 0.69 Å of its measured place."], "notes_on_the_results": {"notes": ["Relaxed MoO₃: space group Pnma, 16 atoms in the primitive cell, 17.34 Å³ per atom, 3.45 g/cm³", "Neighbours: Mo has 6 O (4 at 1.68 to 1.95, 1 at 2.28 and 1 at 2.56 Å) [MoO₆ octahedron, uneven bonds, angles 72 to 106°]. O1 has 2 Mo at 1.75 and 2.28 Å (168° apart). O2 has 1 Mo at 1.68 Å. O3 has 3 Mo (2 at 1.95 and 1 at 2.56 Å, the nearest two 141° apart). The shortest Mo–Mo distance is 3.67 Å.", "The strongest bonds, judged by their lengths, form layers, and the shortest contact between those is O–O at 4.02 Å.", "DFT ends in this structure from a learned potential's guess, which lay near the starting structure.", "Formation energy: −1.805 eV per atom, from bcc Mo (space group Im-3m) and O₂ molecules.", "Magnetism: no moments survive from a start with parallel spins.", "Band gap (revPBE): 2.22 eV, indirect, from the zone-boundary point k = (0, 0.5, 0.5) to Γ. The least direct gap is 3.01 eV, at Γ. Here k is in the reciprocal axes of the conventional cell."], "on_the_method": {"caveats": ["Its layers, chains or molecules are all but unbound in this functional, so its volume probably depends on where the relaxation stopped."]}}, "run_times": {"this_calculation": ["revPBE single point (16 atoms, 50 k-points, spin-polarised): 11 s on 4 vCPUs (AMD EPYC).", "revPBE relaxation, unconverged (16 atoms, 50 k-points, 30 steps): 87 s on 4 vCPUs (AMD EPYC).", "revPBE relaxation (16 atoms, 36 k-points, 2 steps): 7 s on 4 vCPUs (AMD EPYC).", "revPBE relaxation (16 atoms, 160 k-points, 2 steps): 6 s on 16 vCPUs (AMD EPYC).", "revPBE single point with band energies, 2 runs (16 atoms, 36 k-points): 6 s (bands at 21 k-points) and 11 s (bands at 62 k-points) on 4 vCPUs (AMD EPYC).", "Together these used 9.7 vCPU-minutes."]}}